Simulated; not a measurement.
{"series": "Bi in diamond", "what_changes": "the dopant's concentration, and with it the shape of its ordered array", "about": "These values are gathered from the members' own records, and the series may have further members that aren't given here. A pair of members is compared in the methods that have both. The methods disagree on it if two put it in opposite orders, each by more than any stated margin, and it's otherwise too close to tell if one is within that margin. Signs are counted likewise. A percentage is null where the mean size is within the margin. Agreement between methods doesn't show that they're right.", "quantities": [{"quantity": "the change in the gap between the host's band edges, at the undoped lattice, in eV", "methods_and_checks": ["Plane-wave PAW calculations in VASP 6.6.1 (our patched build) of ordered supercells with the undoped lattice, on r²SCAN's structures (with rVV10 in a layered host), with no spin–orbit coupling. Our own script unfolds their bands onto the host's. None of these functionals has the carriers' dynamical screening, which narrows a real doped crystal's gap, and only the hybrid has part of their exchange. The gap's narrowing by carriers missed our check: for Si in β-Ga₂O₃ and Zn in GaAs, HSE06 gave only about 12% of that inferred from measurements, and the meta-GGAs about 5%. For 11 isovalent dopants in tetrahedral hosts and In₂O₃, HSE06's change of gap, with the lattice free, always had the measured sign, and a median error of 0.02 eV, or 18% (15 to 34% in the meta-GGAs). It missed our check on the differences between one host's dopants. The array's shape matters. For 147 dopants in two shapes of cell, scaled to one concentration, r²SCAN's change of gap differed by a median of 0.012 eV (28% of it), and for one in ten by over 0.04 eV, or more than its own size. The edges are the host's own, at Γ and at 0.73 of the way from Γ to X, and each is the mean of any states that the dopant splits, at one k-point of the cell. Its own states, a split-off one or another valley may lie further into the gap."], "members": [{"member": "0.781% of the C sites (1.4×10²¹ cm⁻³)", "note": "In HSE06, r²SCAN, TASK and LAK its carriers are neither clearly free nor clearly bound.", "HSE06": -0.341, "r²SCAN": -0.304, "TASK": -0.289, "LAK": -0.362}, {"member": "1.56% of the C sites (2.8×10²¹ cm⁻³)", "note": "In r²SCAN, TASK and LAK its carriers are neither clearly free nor clearly bound. In LAK a band edge isn't well defined.", "HSE06": -0.593, "r²SCAN": -0.515, "TASK": -0.509}, {"member": "3.12% of the C sites (5.5×10²¹ cm⁻³)", "note": "In r²SCAN, TASK and LAK its carriers are neither clearly free nor clearly bound. In HSE06 its free carriers couldn't be counted reliably. In HSE06, r²SCAN, TASK and LAK a band edge isn't well defined."}], "agreement": {"margin": 0.01, "all methods": {"on_each_member's_sign": {"agree": 2, "disagree": 0}, "on_each_pair's_order": {"agree": 1, "disagree": 0}}, "r²SCAN against HSE06": {"on_each_member's_sign": {"agree": 2, "disagree": 0}, "on_each_pair's_order": {"agree": 1, "disagree": 0}, "mean_difference": 0.0575, "mean_absolute_difference_as_percent_of_the_mean_size": 12.3, "mean_absolute_difference_in_changes_between_members_as_percent_of_their_mean_size": 16.3}, "TASK against HSE06": {"on_each_member's_sign": {"agree": 2, "disagree": 0}, "on_each_pair's_order": {"agree": 1, "disagree": 0}, "mean_difference": 0.068, "mean_absolute_difference_as_percent_of_the_mean_size": 14.6, "mean_absolute_difference_in_changes_between_members_as_percent_of_their_mean_size": 12.7}}}, {"quantity": "the change in the gap once the lattice is free, in eV", "methods_and_checks": ["Plane-wave PAW calculations in VASP 6.6.1 (our patched build) of ordered supercells with the undoped lattice, on r²SCAN's structures (with rVV10 in a layered host), with no spin–orbit coupling. Our own script unfolds their bands onto the host's. None of these functionals has the carriers' dynamical screening, which narrows a real doped crystal's gap, and only the hybrid has part of their exchange. The gap's narrowing by carriers missed our check: for Si in β-Ga₂O₃ and Zn in GaAs, HSE06 gave only about 12% of that inferred from measurements, and the meta-GGAs about 5%. For 11 isovalent dopants in tetrahedral hosts and In₂O₃, HSE06's change of gap, with the lattice free, always had the measured sign, and a median error of 0.02 eV, or 18% (15 to 34% in the meta-GGAs). It missed our check on the differences between one host's dopants. The array's shape matters. For 147 dopants in two shapes of cell, scaled to one concentration, r²SCAN's change of gap differed by a median of 0.012 eV (28% of it), and for one in ten by over 0.04 eV, or more than its own size. The edges are the host's own, at Γ and at 0.73 of the way from Γ to X, and each is the mean of any states that the dopant splits, at one k-point of the cell. Its own states, a split-off one or another valley may lie further into the gap. To that is added the undoped host's change of gap, in r²SCAN, under the strain that would free the doped cell."], "members": [{"member": "0.781% of the C sites (1.4×10²¹ cm⁻³)", "note": "In HSE06, r²SCAN, TASK and LAK its carriers are neither clearly free nor clearly bound.", "HSE06": -0.409, "r²SCAN": -0.371, "TASK": -0.357, "LAK": -0.429}, {"member": "1.56% of the C sites (2.8×10²¹ cm⁻³)", "note": "In r²SCAN, TASK and LAK its carriers are neither clearly free nor clearly bound. In LAK a band edge isn't well defined.", "HSE06": -0.728, "r²SCAN": -0.649, "TASK": -0.644}, {"member": "3.12% of the C sites (5.5×10²¹ cm⁻³)", "note": "In r²SCAN, TASK and LAK its carriers are neither clearly free nor clearly bound. In HSE06 its free carriers couldn't be counted reliably. In HSE06, r²SCAN, TASK and LAK a band edge isn't well defined."}], "agreement": {"margin": 0.01, "all methods": {"on_each_member's_sign": {"agree": 2, "disagree": 0}, "on_each_pair's_order": {"agree": 1, "disagree": 0}}, "r²SCAN against HSE06": {"on_each_member's_sign": {"agree": 2, "disagree": 0}, "on_each_pair's_order": {"agree": 1, "disagree": 0}, "mean_difference": 0.0585, "mean_absolute_difference_as_percent_of_the_mean_size": 10.3, "mean_absolute_difference_in_changes_between_members_as_percent_of_their_mean_size": 12.9}, "TASK against HSE06": {"on_each_member's_sign": {"agree": 2, "disagree": 0}, "on_each_pair's_order": {"agree": 1, "disagree": 0}, "mean_difference": 0.068, "mean_absolute_difference_as_percent_of_the_mean_size": 12.0, "mean_absolute_difference_in_changes_between_members_as_percent_of_their_mean_size": 10.0}}}, {"quantity": "the lattice's mean linear strain over the dopants' density, in Å³", "methods_and_checks": ["r²SCAN in VASP 6.6.1 (our patched build): the stress of an ordered supercell, relaxed at the undoped lattice, over the host's stiffness. Against measured lattices, for 17 dopants in Si, Ge, diamond, GaAs, GaSb and two oxides, the median error in the strain over the dopants' density was 0.25 Å³, or 9%, with every sign right, which passed our check. In those oxides, Nb's in SrTiO₃ was 1% too large, and Sn's in In₂O₃ 37% too small. It has no layered host."], "members": [{"member": "0.781% of the C sites (1.4×10²¹ cm⁻³)", "note": "In HSE06, r²SCAN, TASK and LAK its carriers are neither clearly free nor clearly bound.", "r²SCAN": 7.05}, {"member": "1.56% of the C sites (2.8×10²¹ cm⁻³)", "note": "In r²SCAN, TASK and LAK its carriers are neither clearly free nor clearly bound. In LAK a band edge isn't well defined.", "r²SCAN": 7.03}, {"member": "3.12% of the C sites (5.5×10²¹ cm⁻³)", "note": "In r²SCAN, TASK and LAK its carriers are neither clearly free nor clearly bound. In HSE06 its free carriers couldn't be counted reliably. In HSE06, r²SCAN, TASK and LAK a band edge isn't well defined.", "r²SCAN": 7.15}]}]}